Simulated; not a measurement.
{"formula": "Ti3VW", "space_group": "P-1", "property": "altermagnetism and spin splitting", "method": {"name": "r²SCAN", "program": "dft", "known_error": "Its classing of a given order agreed with a second analysis for all 137 antiferromagnets in our tests, so it is as sure as the calculated order and structure."}, "notes": ["The values leave out spin–orbit coupling.", "The remaining notes are on the crystal's structure and ground state.", "r²SCAN can give a metal moments that are too large, or that the real one lacks, and can choose the wrong order."], "structure": {"cell": {"a": 2.826, "b": 6.88, "c": 8.87, "alpha": 108.22, "beta": 90.03, "gamma": 98.69}, "sites": [["Ti", "2i", 0.129, 0.1114, 0.1616], ["Ti", "2i", 0.3729, 0.7015, 0.5468], ["Ti", "2i", 0.3773, 0.6999, 0.0508], ["V", "2i", 0.1758, 0.1093, 0.6486], ["W", "2i", 0.0191, 0.4926, 0.7482]], "relaxed_in": "r²SCAN", "starting_structure": "a calculated one from the Alexandria database"}, "values": {"is_altermagnet": false, "largest_spin_moment_within_a_sphere_μB": 1.36}, "ground_state": {"method": "r²SCAN", "program": "dft", "energy_above_hull_meV_per_atom": 65, "magnetic_order": "antiferromagnetic"}, "notes_on_the_results": {"notes": ["In the calculated order, spins are parallel out to 2.70 Å, and opposed in all of the V–V pairs at 2.83 Å and in all at 3.31 Å. The real crystal's pattern can be another.", "It isn't an altermagnet, since a translation takes one spin's atoms to the other's, which makes the two spins' bands the same at every k-point. None of the orders that were searched is one."]}}